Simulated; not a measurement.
{"formula": "ZrAuZn2", "space_group": "Cmcm", "property": "relaxed structure and formation energy", "method": {"name": "r²SCAN", "program": "our DFT code", "known_error": "On alloys and other crystals with few anions or none in our tests, it missed measured formation enthalpies by 0.05 eV per atom and volumes by 1.5% on average. Its competing phases and elements may have used any of our builds. Put on one zero, their energies agreed within 0.13 meV per atom in nine of ten, but about one magnetic run in fifty ended in another state."}, "notes": ["A learned potential took the relaxation's first steps, and DFT finished it. No distortion of lower symmetry was looked for, except any that an order of spins or orbitals brings, so the crystal may be unstable against one.", "The values with spin–orbit coupling rest on a further run, with no atom moved. All the others leave it out. In our tests on six compounds, our DFT code and VASP differed by 0.01 eV per atom on average in the coupling's effect on the formation energy.", "The hull is built from a list of measured and predicted phases of these elements, in the same method. Most of those were relaxed by a learned potential and then loosely by DFT, which in a few left the potential's cell as it was.", "In our tests the cohesive energies of 22 transition metals missed by 0.4 eV per atom on average, and a compound carries its elements' errors in proportion.", "The states at the Fermi level are averaged over about 0.1 eV.", "The formation energy is relative to ω-Zr (lower in r²SCAN than its usual form), fcc Au and hcp Zn."], "structure": {"cell": {"a": 6.336, "b": 9.786, "c": 4.365}, "sites": [["Zr", "4c", 0, 0.1369, 0.25], ["Au", "4c", 0, 0.6763, 0.25], ["Zn", "8g", 0.2111, 0.413, 0.25]], "relaxed_in": "r²SCAN", "before_relaxation": {"source": "a calculated one, made by putting other elements into a structure from the Materials Project or the Crystallography Open Database and relaxing it with the learned potential PET-OMat", "space_group": "Cmcm", "cell": {"a": 6.324, "b": 9.894, "c": 4.422}, "sites": [["Zr", "4c", 0, 0.1365, 0.25], ["Au", "4c", 0, 0.6773, 0.25], ["Zn", "8g", 0.2139, 0.4116, 0.25]]}}, "values": {"formation_energy_eV_per_atom": -0.421, "energy_above_hull_meV_per_atom": 4, "cohesive_energy_eV_per_atom": 3.44, "band_gap_eV": 0.0, "states_at_fermi_level_per_eV_per_atom": 0.42, "unenhanced_sommerfeld_coefficient_mJ_per_K2_per_mol_of_atoms": 0.98, "density_g_per_cm3": 10.28, "volume_Å3_per_atom": 16.92, "magnetic_order": "none", "formation_energy_with_spin_orbit_eV_per_atom": -0.436, "band_gap_with_spin_orbit_eV": 0.0, "states_at_fermi_level_with_spin_orbit_per_eV_per_atom": 0.42, "dimensions_of_bonding": 3, "is_polar": false, "nearest_neighbours_Å": {"Zn–Zn": 2.68, "Au–Zn": 2.71, "Zr–Au": 2.85}, "neighbours": {"Zr": "4 Au (2 at 2.85 and 2 at 3.19 Å), 8 Zn (2 at 2.86, 4 at 2.89 and 2 at 3.01 Å) and 2 Zr at 3.46 Å", "Au": "8 Zn (4 at 2.71, 2 at 2.90 and 2 at 2.95 Å) and 4 Zr (2 at 2.85 and 2 at 3.19 Å) [distorted anticuboctahedron]", "Zn": "3 Zn (1 at 2.68 and 2 at 2.77 Å), 4 Au (2 at 2.71, 1 at 2.90 and 1 at 2.95 Å) and 4 Zr (1 at 2.86, 2 at 2.89 and 1 at 3.01 Å)"}, "lowest_mixture_of_other_formulas": [{"formula": "ZrAuZn", "space_group": "P6_3/mmc", "share_of_atoms": 0.462, "formation_energy_eV_per_atom": -0.536, "structure_is_from": "Alexandria"}, {"formula": "Zr2AuZn16", "space_group": "R3m", "share_of_atoms": 0.365, "formation_energy_eV_per_atom": -0.216, "structure_is_from": "Alexandria"}, {"formula": "Zr3Au4Zn2", "space_group": "C2/m", "share_of_atoms": 0.173, "formation_energy_eV_per_atom": -0.575, "structure_is_from": "Alexandria"}], "energy_above_that_mixture_meV_per_atom": 4}, "notes_on_the_results": {"notes": ["Another structure of this formula, one from Alexandria in space group Cmcm too, lies 5 meV per atom below the crystal, which counts as a tie, and has nearly the same volume.", "No lower state came from starting with parallel or opposed spins."]}, "run_times": {"relaxation_and_ground_state": ["The learned potential PET-MAD, first guess at the structure, which DFT may not use (8 atoms): 20 s on 4 vCPUs (AMD EPYC).", "Our DFT code, r²SCAN single point, 9 runs (8 atoms): from 9 s (72 k-points, spin-polarised) to 23 s (648 k-points) on 4 vCPUs (AMD EPYC), summing to 2.3 min.", "Our DFT code, r²SCAN single point, 4 runs (16 atoms, spin-polarised, light settings): from 14 s (126 k-points) to 16 s (120 k-points) on 16 vCPUs (AMD EPYC), summing to 59 s.", "Our DFT code, r²SCAN relaxation (8 atoms, 288 k-points, 6 steps): 9 s on 16 vCPUs (AMD EPYC).", "Our DFT code, r²SCAN single point with band energies (8 atoms, 336 k-points, bands at 257 k-points): 10 s on 16 vCPUs (AMD EPYC).", "Our DFT code, r²SCAN single point with density of states (8 atoms, 175 k-points, 1,400-point k-mesh for the density of states): 6 s on 16 vCPUs (AMD EPYC).", "Our DFT code, r²SCAN+SOC single point with density of states (8 atoms, 175 k-points, 1,400-point k-mesh for the density of states): 26 s on 16 vCPUs (AMD EPYC).", "Together these used 40 vCPU-minutes."]}}